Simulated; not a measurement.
{"formula": "Mn2FeAl", "space_group": "Imm2", "property": "electric field gradients and quadrupole couplings", "method": {"name": "r²SCAN", "program": "dft", "known_error": "In our tests on 74 crystals, none a known magnet or with a U, 83 quadrupole couplings lay typically 10% from the measured ones, but small ones can be far off, and in four salts with nearly degenerate d orbitals Fe's Mössbauer splittings were mostly 1.6 to 3 times too large."}, "notes": ["The gradients are for atoms at rest. Vzz is the tensor's principal value of largest size. A coupling is the size of eQVzz/h, for the isotope's tabulated quadrupole moment Q (Stone, IAEA, INDC(NDS)-0833, 2021). A site's number counts its element's sites in the structure's order.", "The gradients are those of the magnetic state, whose order, uneven filling of the orbitals or slight distortion can give a site a gradient or an asymmetry that the structure's symmetry forbids. Where it makes a site's atoms differ, the largest is given. An NQR line leaves out the hyperfine field of that order, which would split it.", "The remaining notes are on the crystal's structure and ground state.", "r²SCAN puts the magnetic metals Cr, Fe and Co too low in energy beside many of their compounds, so one that has been made can seem unstable, most of all where that element is among its competing phases.", "r²SCAN can give a metal moments that are too large, or that the real one lacks, and can choose the wrong order.", "r²SCAN's large moments on Mn made several metals' volumes over 5% too large in our tests."], "caution": "Some of these results are doubtful; see the notes after them.", "values": {"sites": {"Mn1": {"Vzz_1e21_V_per_m2": 3.33, "asymmetry": 0.8, "isotope": "55Mn", "quadrupole_coupling_size_MHz": 26.5, "highest_NQR_line_MHz": 7.26}, "Mn2": {"Vzz_1e21_V_per_m2": -1.95, "asymmetry": 0.86, "isotope": "55Mn", "quadrupole_coupling_size_MHz": 15.5, "highest_NQR_line_MHz": 4.2}, "Fe": {"Vzz_1e21_V_per_m2": -1.06, "asymmetry": 0.07}, "Al": {"Vzz_1e21_V_per_m2": 0.5, "asymmetry": 0.33, "Vzz_axis": "along a", "isotope": "27Al", "quadrupole_coupling_size_MHz": 1.78, "highest_NQR_line_MHz": 0.524}}}, "structure": {"cell": {"a": 3.42, "b": 3.987, "c": 7.6}, "sites": [["Mn", "2a", 0, 0, 0], ["Mn", "2b", 0, 0.5, 0.2493], ["Fe", "2a", 0, 0, 0.5086], ["Al", "2b", 0, 0.5, 0.7543]], "relaxed_in": "r²SCAN", "starting_structure": "a calculated one from the Alexandria database"}, "ground_state": {"method": "r²SCAN", "program": "dft", "energy_above_hull_meV_per_atom": 25, "magnetic_order": "antiferromagnetic"}, "notes_on_the_results": {"notes": ["By Löwdin's projections, Al's p orbital along the axis of Vzz holds 0.88 electrons, and the two across it 0.97 each on average. These counts move charge from anions to cations, so they compare only between sites with like neighbours, and to about 0.03 electron. In our tests an imbalance of under 0.2 electron followed the gradient poorly.", "At Mn1, Mn2 and Fe, a coarser mesh of k-points may change the gradient by up to a quarter, or by 0.04 × 10²¹ V/m² where it is small.", "Where the asymmetry is near 1, Vzz's sign and axis say little.", "The remaining notes are on the crystal's structure and ground state.", "The crystal's relaxation began in space group F-43m with 4 atoms in the primitive cell, and didn't keep that symmetry."]}, "run_times": {"this_property": ["r²SCAN single point with electric field gradients, 2 runs (8 atoms, spin-polarised): 85 s (1,716 k-points) and 2.5 min (3,780 k-points) on 16 vCPUs (AMD EPYC).", "r²SCAN single point (8 atoms, 880 k-points, spin-polarised): 57 s on 16 vCPUs (AMD EPYC).", "Together these used 78 vCPU-minutes."]}}